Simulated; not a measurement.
{"formula": "BaB2S4", "space_group": "Cc", "property": "dielectric response", "method": {"name": "r²SCAN perturbation theory, at 0 K", "program": "dft", "known_error": "In our tests against measurements, in r²SCAN, electronic permittivities of main-group and closed-shell compounds were typically 4% too high (65 crystals), and static ones under 20 were 4% off (85, mostly measured at room temperature)."}, "notes": ["The indices and the reflectance, at normal incidence, hold well below the gap and above the vibrations, and the polarisability is by Clausius and Mossotti's relation. A single permittivity is a mean over directions, and the single index and the reflectance follow from the mean electronic permittivity. The principal indices are listed lowest first, and the birefringence is their spread.", "Tensors have x along a and y in the plane of a and b, and a Born tensor is that of the atom at its site's listed position, with a row for each direction of the field. An element's sites are numbered in the structure's order.", "The listed frequencies are harmonic, at Γ and transverse, with each degenerate set given once. Stability away from Γ wasn't calculated.", "The static permittivity is for a cell that keeps its shape, so it leaves out any part from a piezoelectric strain.", "The remaining notes are on the crystal's structure and ground state.", "The gap in r²SCAN is typically 20 to 30% too narrow, by our tests."], "caution": "Some of these results are doubtful; see the notes after them.", "values": {"static_permittivity": 8.96, "electronic_permittivity": 4.53, "ionic_permittivity": 4.43, "refractive_index": 2.13, "principal_refractive_indices": [2.043, 2.143, 2.199], "birefringence": 0.156, "reflectance_below_the_gap": 0.13, "electronic_polarisability_Å3_per_formula_unit": 19.6, "static_permittivity_tensor": [[8.77, 0, -0.2], [0, 9.8, 0], [-0.2, 0, 8.31]], "electronic_permittivity_tensor": [[4.39, 0, -0.31], [0, 4.59, 0], [-0.31, 0, 4.62]], "born_charges_e": [{"site": "Ba", "mean": 2.75, "tensor": [[2.72, 0.12, -0.05], [-0.28, 2.77, 0.03], [-0.11, 0.25, 2.75]]}, {"site": "B1", "mean": 1.54, "tensor": [[1.19, 0.3, -0.09], [0.04, 1.65, -0.1], [-0.04, -0.3, 1.79]]}, {"site": "B2", "mean": 1.4, "tensor": [[1.42, -0.56, -0.53], [-0.68, 1.66, -0.84], [-0.7, -1.01, 1.12]]}, {"site": "S1", "mean": -1.71, "tensor": [[-1.66, 0.35, 0.11], [0.52, -1.93, 0.27], [0.19, 0.29, -1.53]]}, {"site": "S2", "mean": -1.36, "tensor": [[-1.26, 0.08, 0.27], [-0.05, -1.03, -0.1], [0.25, -0.13, -1.78]]}, {"site": "S3", "mean": -1.3, "tensor": [[-1.08, 0.24, 0.08], [0.25, -1.63, 0.55], [0.1, 0.69, -1.18]]}, {"site": "S4", "mean": -1.33, "tensor": [[-1.34, 0.31, 0.2], [0.4, -1.49, -0.12], [0.31, -0.07, -1.17]]}], "infrared_active_frequencies_cm-1": [63, 63, 70, 80, 88, 90, 106, 111, 123, 143, 150, 171, 172, 197, 214, 236, 238, 258, 269, 272, 299, 305, 376, 398, 421, 436, 446, 463, 474, 610, 613, 636, 648, 723, 764, 875, 890, 897, 907], "permittivity_that_each_adds": [0.27, 0.08, 0.28, 0.81, 0.96, 0.52, 0.22, 0.12, 0.3, 0.12, 0.0, 0.2, 0.0, 0.02, 0.03, 0.02, 0.0, 0.01, 0.01, 0.0, 0.0, 0.03, 0.0, 0.0, 0.0, 0.0, 0.0, 0.0, 0.0, 0.1, 0.02, 0.01, 0.08, 0.0, 0.04, 0.07, 0.06, 0.01, 0.03], "other_optical_frequencies_cm-1": [], "highest_polar_longitudinal_frequency_cm-1": 916}, "structure": {"cell": {"a": 6.744, "b": 15.818, "c": 6.059, "beta": 110.32}, "sites": [["Ba", "4a", 0, 0.1539, 0], ["B", "4a", 0.0714, 0.481, 0.9009], ["B", "4a", 0.312, 0.1331, 0.5866], ["S", "4a", 0.1202, 0.2154, 0.5373], ["S", "4a", 0.2484, 0.4875, 0.7144], ["S", "4a", 0.3165, 0.0497, 0.7935], ["S", "4a", 0.4771, 0.1351, 0.4037]], "relaxed_in": "r²SCAN", "starting_structure": "a measured one from the Crystallography Open Database"}, "ground_state": {"method": "r²SCAN", "program": "dft", "energy_above_hull_meV_per_atom": 0, "magnetic_order": "none"}, "notes_on_the_results": {"notes": ["The k-mesh may be coarse for the vibrations. It wasn't refined further, since a small error in their forces would change the static permittivity by under 4%.", "Of the 4.43 that the ions add to the mean permittivity, 0.96 comes from the vibration at 88 cm⁻¹ (kinetic energy 54% Ba and 39% S), 0.81 from that at 80 cm⁻¹ (62% S and 33% Ba) and 0.52 from that at 90 cm⁻¹ (48% S and 46% Ba). The lowest vibration that adds 0.1 or more is at 63 cm⁻¹ (66% Ba and 32% S), and adds 0.27. The polar vibrations' mean frequency, weighted by what each adds and taken over inverse squares, is 92 cm⁻¹.", "The lowest optical vibration's kinetic energy is 66% Ba and 32% S, and the highest one's 85% B and 15% S."]}, "run_times": {"this_property": ["r²SCAN DFPT Γ-point phonons, permittivity and Born charges with their ground state (14 atoms, 36 k-points, further k-points of its own for the field's response): 41 s on 16 vCPUs (AMD EPYC)."]}}